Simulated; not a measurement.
{"formula": "Ge3N4", "space_group": "P6_3/m", "property": "relaxed structure and ground state", "method": {"name": "OFR2", "program": "VASP 6.6.1", "in_general": "The crystal is relaxed with density functional theory in VASP, a plane-wave PAW code, using OFR2, a meta-GGA functional that takes the density's Laplacian in place of the orbitals' kinetic energy, with spin. DFT starts from a learned potential's guess (PET-MAD or PET-OMat) where that lies near the starting structure, and from the starting structure too where the guess goes far. A few collinear magnetic orders are tried wherever a moment survives, and the relaxation keeps the starting symmetry unless such an order lowers it. All this is at 0 K, for perfectly ordered crystals, without zero-point energy, spin–orbit coupling, a Hubbard U or long-range dispersion forces. VASP gives the energies, forces and stresses, and our own optimiser moves the atoms and the cell, with the stress corrected for the finite cutoff. In our tests 14 of 17 magnets with up to four atoms gave a result, for 4 to 38 core-hours each, and most larger ones hadn't after three hours on 16 CPUs. Its stress missed its energy's slope by enough to move the volumes of elemental H, Mn and Fe by 4 to 5%, and its forces on Zr were noisy by up to 0.08 eV/Å. Two elements that it doesn't take here converged in it to energies that seem too low by over 0.1 eV per atom, and a compound could do the same.", "caveats": ["In our tests this functional took one or more elements, which it isn't run on, to energies that seem too low by over 0.1 eV per atom. A compound could do the same."]}, "values": {"volume_Å3_per_atom": 12.39, "density_g_per_cm3": 5.24, "formation_energy_eV_per_atom": -0.143, "band_gap_eV": 2.06, "least_direct_gap_eV": 2.06, "magnetic_order": "none"}, "structure": {"cell": {"a": 8.059, "c": 3.084}, "sites": [["Ge", "6h", 0.1702, 0.4064, 0.25], ["N", "2c", "1/3", "2/3", 0.25], ["N", "6h", 0.3306, 0.304, 0.25]], "relaxed_in": "OFR2", "starting_structure": "a calculated one from the Materials Project", "before_relaxation": {"space_group": "P6_3/m", "cell": {"a": 8.051, "c": 3.084}, "sites": [["Ge", "6h", 0.1709, 0.4063, 0.25], ["N", "2c", "1/3", "2/3", 0.25], ["N", "6h", 0.3304, 0.3031, 0.25]]}}, "notes_on_the_results": {"notes": ["Relaxed Ge₃N₄: space group P6_3/m, 14 atoms in the primitive cell, 12.39 Å³ per atom, 5.24 g/cm³", "Neighbours: Ge has 4 N (3 at 1.84 and 1 at 1.85 Å) [GeN₄ tetrahedron, angles 104 to 114°]. N1 has 3 Ge at 1.84 Å. N2 has 3 Ge (2 at 1.84 and 1 at 1.85 Å). The shortest Ge–Ge distance is 3.08 Å.", "Formation energy: −0.143 eV per atom, from Ge (space group Fd-3m) and N₂ molecules.", "Magnetism: no moments survive from a start with parallel spins.", "Band gap (OFR2): 2.06 eV, direct, at Γ."]}, "run_times": {"this_calculation": ["VASP, OFR2 single point, 2 runs (14 atoms): 3.1 min (54 k-points, spin-polarised, light settings) and 5.3 min (160 k-points) on 4 vCPUs (AMD EPYC).", "The learned potential PET-OMat, finite-difference Hessian to precondition DFT's relaxation (14 atoms): 10 s on 4 vCPUs (AMD EPYC).", "VASP, OFR2 relaxation (14 atoms, 54 k-points, 3 steps): 3.9 min on 16 vCPUs (AMD EPYC).", "VASP, OFR2 single point with band energies (14 atoms, 72 k-points, bands at 70 k-points): 2.0 min on 16 vCPUs (Intel Xeon).", "Together these used 2.2 vCPU-hours."]}}